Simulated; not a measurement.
{"formula": "K2Si2O5", "space_group": "Cc", "property": "point defect", "of": {"defect": "interstitial H"}, "method": {"name": "HSE06 supercell at one k-point, with the atoms held where r²SCAN left them after a search in PBEsol, and corrected for its size", "program": "VASP 6.6.1, with our DFT code for the band gap and the permittivities, and pydefect 0.10.1 for the correction"}, "notes": ["Charges from +1 to −1 were calculated, in a supercell of 54 atoms whose images lie 10.0 Å apart. There, at one mean-value k-point, away from Γ, VASP relaxed eleven defect structures with PBEsol, and then, with r²SCAN, the best at each charge that the defect held. A relaxation stops, often at its first step in the second functional, once it is predicted to gain under 4 meV more in the first or 8 meV in the second, and that gain is counted. One that runs out of steps may have up to 50 meV left. The size correction (after Kumagai and Oba) uses a static permittivity of 5.5 to 7.3 by axis.", "Only its likeliest places were calculated, so a lower one may have been missed. Only the nearest neighbours are listed, so longer bonds may be left out.", "The remaining notes are on the crystal's structure and ground state.", "The gap in r²SCAN is typically 20 to 30% too narrow, by our tests."], "caution": "Some of these results are doubtful; see the notes after them.", "structure": {"cell": {"a": 16.445, "b": 11.258, "c": 9.958, "beta": 116.19}, "sites": [["K", "4a", 0, 0.015, 0], ["K", "4a", 0.0221, 0.2366, 0.7626], ["K", "4a", 0.0611, 0.4768, 0.9441], ["K", "4a", 0.1587, 0.2236, 0.6012], ["K", "4a", 0.3106, 0.2318, -0.0035], ["K", "4a", 0.363, 0.2413, 0.4082], ["Si", "4a", 0.1046, 0.2713, 0.2158], ["Si", "4a", 0.2007, 0.0269, 0.3541], ["Si", "4a", 0.2205, 0.4839, 0.8026], ["Si", "4a", 0.3284, 0.0175, 0.7001], ["Si", "4a", 0.3416, 0.4823, 0.6433], ["Si", "4a", 0.446, 0.2525, 0.8028], ["O", "4a", 0.0404, 0.298, 0.3023], ["O", "4a", 0.047, 0.2432, 0.0455], ["O", "4a", 0.1199, 0.058, 0.7625], ["O", "4a", 0.1614, 0.3804, 0.8191], ["O", "4a", 0.1658, 0.3915, 0.2402], ["O", "4a", 0.1791, 0.1705, 0.3202], ["O", "4a", 0.2374, 0.015, 0.5372], ["O", "4a", 0.2557, 0.4411, 0.677], ["O", "4a", 0.2907, 0.0039, 0.828], ["O", "4a", 0.3086, 0.4815, 0.4605], ["O", "4a", 0.3647, 0.1558, 0.7126], ["O", "4a", 0.3818, 0.3959, 0.22], ["O", "4a", 0.4004, 0.0818, 0.2235], ["O", "4a", 0.4155, 0.3716, 0.6954], ["O", "4a", 0.4641, 0.2762, 0.9689]], "relaxed_in": "r²SCAN", "starting_structure": "a measured one from the Crystallography Open Database"}, "values": {"host_band_gap_eV": 6.17, "stable_charges": [1, -1], "transition_levels": [{"charges": "+1/-1", "above_valence_band_eV": 4.51, "below_conduction_band_eV": 1.66}]}, "ground_state": {"method": "r²SCAN", "program": "our DFT code", "energy_above_hull_meV_per_atom": 0, "magnetic_order": "none"}, "notes_on_the_results": {"notes": ["VASP then ran HSE06 on three of the defect's structures and on the perfect cell, with the atoms held. Those are the states that were stable in r²SCAN or might become so, and the hybrid hasn't tested any other charge. The valence-band top is the perfect cell's highest level, moved by r²SCAN's step from its k-point to the true top, and the gap of 6.2 eV is HSE06's by our DFT code.", "As the Fermi level rises through the gap, the defect's charge goes from +1 to −1. (+1/−1) lies 4.51 eV above the valence-band top and 1.66 eV below the conduction-band bottom. It takes more than one electron at once (negative U), and there the charge 0 lies 0.98 eV higher.", "Counting from the valence-band top, the study from r²SCAN's energies, in the same gap, has (+1/0) at 4.05 eV; (0/−1) unsettled at 4.76 eV. That study's energy at a charge of 0 isn't plain r²SCAN's, whose self-interaction tends to spread a carrier. The trapped electron's energy is taken from its orbital, as calculated in the same structure without that carrier.", "At a charge of +1, it has 1 O at 0.97 Å. At a charge of −1, it has 1 Si at 1.58 Å.", "With self-interaction taken out, the study in r²SCAN traps an electron 2.12 eV from the conduction-band bottom, at a charge of 0. Methods can differ by half an eV or more on such a carrier, even on one structure.", "HSE06 often makes so wide a gap too narrow, by a few tenths of an eV or, in the widest, by over 2 eV, so levels may lie further from one edge or both than is given, and one just inside the true gap may be missed.", "Another form of this crystal is 4 meV per atom lower, so this one may be unstable to a distortion that this supercell can't hold."], "on_the_method": {"known_error": "This sort of defect wasn't checked systematically, but donors' levels deeper than 0.1 eV were 0.3 eV from measured ones on average, and anion vacancies' 0.5 eV."}}, "run_times": {"this_property": ["Our DFT code, r²SCAN single point (54 atoms, 12 k-points): 25 s on 16 vCPUs (Intel Xeon).", "Our DFT code, HSE06 single point (54 atoms, 9 k-points): 2.9 min on 32 vCPUs (Intel Xeon).", "Our DFT code, r²SCAN single point with band energies (54 atoms, 3×3×3 k-mesh, bands at 4 k-points): 20 s on 16 vCPUs (Intel Xeon).", "Our DFT code, r²SCAN DFPT Γ-point phonons, permittivity and Born charges with their ground state (54 atoms, 12 k-points, further k-points of its own for the field's response): 6.5 min on 16 vCPUs (Intel Xeon).", "pydefect, finite-size charge corrections, 19 runs: 2 s each on 4 vCPUs, summing to 38 s.", "Its runs, timed or not, include those on the perfect crystal, and the semilocal search for the defect's structures."]}}